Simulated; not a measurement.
{"formula": "LaScPd2Zn2", "space_group": "P-3m1", "property": "optical response and colour of a metal", "method": {"name": "r²SCAN", "program": "dft", "known_error": "In our tests on 21 metals, its reflectance near 633 nm missed the measured one by 4 percentage points in the median, but by 19 to 28 in copper, TiN and AuAl₂, and in an earlier test by 38 in VN."}, "notes": ["The spectrum is that of independent particles, without local fields or spin–orbit coupling. The free electrons' damping isn't calculated, but taken as 0.1 eV. The transitions between bands are smeared by 0.1 eV, and their lifetimes, which would smooth peaks and dips, are left out.", "A reflectance is a flat surface's at normal incidence, and the colour is that of its mirror reflection in daylight. They and ε are means over polarisations. The film is free-standing and has that mean ε, and the sunlight is AM1.5G. The sphere is far smaller than the wavelength, and a value for a range is a mean over photon energy. The dip is the lowest clear local minimum from 390 to 750 nm, and its place is only rough.", "r²SCAN misplaces the f levels of La, so the transitions from or to them are unreliable.", "The lowest plasmon is taken as the first energy at which ε₁ rises through zero with an ε₂ under 2, or under 5 if that zero is sharp. The strongest peak of energy loss can lie far higher. Over 8 eV ε₁ often grazes zero, so the plasmon can be many eV wide, and another zero could have counted. Its energy hasn't been tested against measurement."], "structure": {"cell": {"a": 4.443, "c": 6.955}, "sites": [["La", "1a", 0, 0, 0], ["Sc", "1b", 0, 0, 0.5], ["Pd", "2d", "1/3", "2/3", 0.3012], ["Zn", "2d", "1/3", "2/3", 0.6981]], "relaxed_in": "r²SCAN", "starting_structure": "a calculated one from the Alexandria database"}, "values": {"unscreened_plasma_energy_of_free_electrons_eV": 4.36, "least_unscreened_plasma_energy_over_polarisations_eV": 3.5, "polarisation_of_plasmon_and_onset": "across c", "lowest_plasmon_eV": 11.66, "interband_onset_eV": null, "reflectance_percent": {"450 nm": 43, "550 nm": 50, "633 nm": 62, "650 nm": 63}, "permittivity_at_633_nm": {"ε1": -6.6, "ε2": 10}, "dip_in_reflectance": {"wavelength_nm": 480, "reflectance_percent": 41}, "interband_ε2": {"0.5 eV": 77, "0.75 eV": 61, "1 eV": 38, "1.25 eV": 26, "1.5 eV": 18, "2 eV": 9.9, "3 eV": 12, "5 eV": 5.1}, "plasmonic_quality_−ε1/ε2_at_633_nm": 0.64, "colour_CIELAB": {"L*": 77, "a*": 7, "b*": 9, "C*": 12}, "sunlight_absorbed_by_an_opaque_piece_percent": 36, "daylight_through_a_10_nm_film_percent": 41, "width_of_hyperbolic_range_eV": 0.0, "absorption_of_a_small_sphere_in_water_um2_per_um3": {"400 to 700 nm": 24, "700 to 1350 nm": 4.8}, "mean_interband_ε2_from_800_to_2500_nm": 42}, "ground_state": {"method": "r²SCAN", "program": "dft", "energy_above_hull_meV_per_atom": 27, "magnetic_order": "none"}, "notes_on_the_results": {"notes": ["The free electrons' plasma energy is 4.36 eV (4.7 across c and 3.5 along c). The plasmon is given for light polarised across c, where the crystal conducts best. That polarisation's ε₁ first rises through zero at 2.58 eV, but with an ε₂ of 8.1 that is too damped to count as a plasmon. The lowest zero that is sharp, or has little loss, is the plasmon at 11.66 eV.", "Up to 8 eV, the mean ε₂ of the transitions between bands has a local peak of 12 at 2.9 eV. For light polarised across c, the ε₂ of the transitions between bands is already over 1 at 0.3 eV, the lowest energy that is looked at, so no onset is given. A clear window, in which it stays under 1 just above the plasmon, is looked for only where the plasmon lies under 5 eV.", "At 633 nm, by axis, ε is −8.5 + 8.4i across c and −2.8 + 14i along c. Depending on the polarisation, it reflects 66% across c and 53% along c, a contrast of 14 points by the unrounded values.", "Between 0.5 and 5 eV, a small sphere of it in water absorbs with its most prominent peak at 2.31 eV, where its cross-section for each volume is 29 μm² per μm³ and ε is −2.7 + 6.9i for the polarisation that absorbs most. By 5 eV that cross-section has risen further, to 89. The sphere's plasmon needs ε₁ near −3.5 and a small ε₂.", "From 2.89 eV to 3.62 eV, ε₁ is negative for one polarisation and positive for another. But to count as hyperbolic it has to be larger in size than ε₂ in both, and no such range is 0.05 eV wide. Within that stretch it comes nearest at 3.40 eV, where ε is 1.3 + 9.6i across c and −5.1 + 8.0i along c."]}, "run_times": {"this_property": ["r²SCAN single point with independent-particle optics (6 atoms, 700 k-points, 104 bands, k·p interpolation between the k-points): 69 s on 4 vCPUs (AMD EPYC)."]}}